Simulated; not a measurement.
{"formula": "BaSn2F10", "space_group": "C2/c", "property": "relaxed structure and formation energy", "method": {"name": "r²SCAN", "program": "dft", "known_error": "On oxides and halides in our tests, it missed measured formation enthalpies by 0.07 eV per atom and volumes by 1% on average. Its competing phases and elements may have used any of our builds. Put on one zero, their energies agreed within 0.13 meV per atom in nine of ten, but about one magnetic run in fifty ended in another state."}, "notes": ["The values with spin–orbit coupling rest on a further run, with no atom moved. All the others leave it out.", "The hull is built from a list of measured and predicted phases of these elements, in the same method. Most of those were relaxed by a learned potential and then loosely by DFT, which in a few left the potential's cell as it was.", "A label such as F1 counts that element's sites, in the structure's order.", "The formation energy is relative to bcc Ba, grey Sn and F₂ molecules.", "Our list of phases has no other structure of this formula, so none was compared.", "The gap of a halide in r²SCAN is typically 25 to 35% too narrow, by our tests."], "caution": "Some of these results are doubtful; see the notes after them.", "structure": {"cell": {"a": 14.155, "b": 5.079, "c": 11.171, "beta": 112.46}, "sites": [["Ba", "4e", 0, -0.0512, 0.25], ["Sn", "8f", 0.176, 0.4766, 0.6155], ["F", "8f", 0.0953, 0.154, 0.5707], ["F", "8f", 0.1195, 0.3533, 0.9488], ["F", "8f", 0.0715, 0.3936, 0.1757], ["F", "8f", 0.1949, 0.1256, 0.3934], ["F", "8f", 0.241, 0.3066, 0.7981]], "relaxed_in": "r²SCAN", "before_relaxation": {"source": "a calculated one from the Open Quantum Materials Database", "space_group": "C2/c", "cell": {"a": 15.434, "b": 4.714, "c": 9.576, "beta": 111.44}, "sites": [["Ba", "4e", 0, 0.0165, 0.25], ["Sn", "8f", 0.177, 0.4298, 0.5814], ["F", "8f", 0.0603, 0.2083, 0.5396], ["F", "8f", 0.104, 0.4329, 0.8768], ["F", "8f", 0.1149, 0.2867, 0.1602], ["F", "8f", 0.2074, 0.0393, 0.4879], ["F", "8f", 0.2155, 0.1771, 0.7663]]}}, "values": {"formation_energy_eV_per_atom": -3.081, "energy_above_hull_meV_per_atom": 2, "cohesive_energy_eV_per_atom": 4.42, "band_gap_eV": 5.48, "gap_is_direct": true, "least_direct_gap_eV": 5.48, "density_g_per_cm3": 5.05, "volume_Å3_per_atom": 14.27, "magnetic_order": "none", "formation_energy_with_spin_orbit_eV_per_atom": -3.077, "band_gap_with_spin_orbit_eV": 5.48, "least_direct_gap_with_spin_orbit_eV": 5.48, "dimensions_of_bonding": 3, "is_polar": false, "nearest_neighbours_Å": {"Sn–F": 1.93, "Ba–F": 2.7}, "neighbours": {"Ba": "10 F (8 at 2.70 to 2.86 and 2 at 3.21 Å) [4 more F at 3.47 to 3.49 Å]", "Sn": "6 F at 1.93 to 2.08 Å [SnF₆ octahedron, angles 82 to 103°]", "F1, F2 and F4": "1 Sn at 1.93 to 1.95 Å and 1 Ba at 2.70 to 2.86 Å", "F3": "1 Sn at 1.96 Å and 2 Ba at 2.73 and 3.21 Å", "F5": "2 Sn at 2.06 and 2.08 Å (139° apart)"}, "shortest_distances_of_other_pairs_Å": {"Sn–Sn": 3.88, "Ba–Sn": 4.0}, "lowest_mixture_of_other_formulas": [{"formula": "BaSnF6", "space_group": "R-3", "share_of_atoms": 0.615, "formation_energy_eV_per_atom": -3.37, "structure_is_from": "the Materials Project"}, {"formula": "SnF4", "space_group": "I4/mmm", "share_of_atoms": 0.385, "formation_energy_eV_per_atom": -2.623, "structure_is_from": "the Materials Project"}], "energy_above_that_mixture_meV_per_atom": 2}, "notes_on_the_results": {"notes": ["DFT reaches this structure both by itself and after a learned potential has taken the relaxation's first steps. No distortion of lower symmetry was looked for, except any that an order of spins or orbitals brings, so the crystal may be unstable against one.", "The crystal's relaxation moved far from the starting structure.", "Through its 10 F, Ba shares edges with 2 Ba and 2 Sn, and corners with 6 Sn. Through its 6 F, Sn shares an edge with 1 Ba, and corners with 3 Ba and 2 Sn (Sn–F–Sn 139°).", "No moments survive from a start with parallel spins.", "The band gap is direct, at Γ."]}, "run_times": {"relaxation_and_ground_state": ["The learned potential PET-MAD, first guess at the structure, which DFT may not use (26 atoms): 23 s on 4 vCPUs (AMD EPYC).", "r²SCAN single point, 3 runs (26 atoms): from 11 s (30 k-points, spin-polarised) to 12 s (36 k-points, spin-polarised) on 16 vCPUs (AMD EPYC), summing to 34 s.", "r²SCAN single point (26 atoms, 25 k-points): 14 s on 4 vCPUs (AMD EPYC).", "r²SCAN relaxation, 3 runs (26 atoms): from 8 s (25 k-points, 2 steps) to 14 s (24 k-points, 13 steps) on 16 vCPUs (AMD EPYC), summing to 32 s.", "r²SCAN single point with band energies (26 atoms, 30 k-points, bands at 63 k-points): 17 s on 16 vCPUs (AMD EPYC).", "r²SCAN single point with band energies (26 atoms, 30 k-points, bands at 5 k-points): 18 s on 4 vCPUs (AMD EPYC).", "r²SCAN+SOC single point with band energies (26 atoms, 25 k-points, bands at 10 k-points): 17 s on 16 vCPUs (AMD EPYC).", "Together these used 30 vCPU-minutes."]}}